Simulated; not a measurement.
{"title": "HCl splitting its H–Cl bond, from starts over SnF₂ and O, on fluorinated rutile SnO₂(110), with 4.7 terminal F and 4.7 bridging F per nm², at site 2", "sort": "a cation's further halogenation", "process": "chemical etching, by neutral molecules or atoms in a vacuum, with no ions, light or solvent", "equation": "*SnF₂ + HCl(g) → *SnF₂–Cl + H (on 1 O)", "notation": "A star marks an atom that is bound to the rest of the solid, a dot a dangling bond, and (g) one molecule or atom in the gas. A cation is written with every halogen that touches it, shared ones included, and without its other anions, so that isn't its valence.", "surface": "fluorinated rutile SnO₂(110), with 4.7 terminal F and 4.7 bridging F per nm².", "molecules": ["HCl, hydrogen chloride"], "series": [{"series": "A molecule parts over two of the surface's atoms (the proton's relay: none; the surface: fluorinated rutile SnO₂(110), with 4.7 terminal F and 4.7 bridging F per nm²; the site: 2; the cation's halogens: F₂; the atoms to which its halves are drawn: Sn and O)", "what_changes": "the etchant", "here": "HCl"}, {"series": "A molecule parts over two of the surface's atoms (the etchant: HCl; the proton's relay: none; the cation's halogens: F₂; the atoms to which its halves are drawn: a cation and O)", "what_changes": "the surface and its site", "here": "fluorinated rutile SnO₂(110), with 4.7 terminal F and 4.7 bridging F per nm²; site 2, Sn and O"}], "method": {"slab": "The slab was cut from the bulk crystal, with 4 trilayers, of which the lowest 2 are held. Some of the top layer's O were each exchanged for two F, at places that were sought with the learned potential PET-MAD and ranked in r²SCAN+rVV10. Its back has the same ending, which is held too. For this record DFT relaxed all but the 78 held atoms of the slab's 156 (Sn₄₈O₈₄F₂₄), in a periodic cell of 11.71 by 11.71 Å at 70° (1.29 nm²) that is 30 Å high. The cell's sides and the held atoms' places were set beforehand, with our DFT code, another plane-wave PAW code.", "dft": "Plane-wave PAW DFT in VASP 6.6.1, with a cutoff of 500 eV, the Γ point alone, Gaussian smearing of 0.01 eV and a dipole correction. Each gas is one molecule in a box, at the same cutoff. The PAW datasets are VASP's Cl_h, F_GW_new, H_GW, O_GW_new and Sn_d, whose projectors are applied in real space on slabs. Structures were converged on r²SCAN+rVV10's own forces, to 0.03 eV/Å unless a doubt says otherwise, by our optimiser, in which a learned potential only chooses the next point. Each energy is then a single point from a fresh start, with its total moment held at a whole number. Where a closed shell on a slab had orbitals that polarise easily, or a narrow gap, a start with opposed moments was tried too, and a triplet if that won, if the gap was narrow or, in r²SCAN+rVV10, if one atom had filled and empty levels close together. A molecule with a small gap was tried at other total moments. Other methods began from r²SCAN+rVV10's moments, and on a slab kept an open shell's total. The lowest state is given, and that search can miss a lower one. The values in HSE06-D3(BJ), rev-vdW-DF2 and RPBE are such single points on r²SCAN+rVV10's structures, and not those methods' own minima or saddles. RPBE has no dispersion term, so can put a state that dispersion binds, as it does a large adsorbed molecule, far too high. Short launches in RPBE start each run, seed its spins, and print the charges of r²SCAN+rVV10's orbitals, which they then hold still. Their energies and forces, of which VASP can warn, aren't used. HSE06's exact exchange is on VASP's coarser grid (PRECFOCK = Fast), which by an estimate puts about 1% of such cases off by 0.02 to 0.05 eV, or over 10% of a small value.", "search": "Paths were searched with the potential PET-MAD (PET-MAD-S 1.6, learned from r²SCAN without spin), with D3(BJ) added. From 4 choices of reacting atoms it relaxed 98 poses with the bonds half made, tried to climb from 4 of them to saddles, and drove the bonds from 10 other starts, and found 5 paths, repeats included. 2 of the lowest paths were then tried in DFT. The record gives one that runs downhill from the gas if there is one, and otherwise the lowest, preferring those without side reactions. Each saddle has a negative curvature in DFT, and was followed down on both sides. A lower path, or another reaction altogether, may exist. Any barrier between the gas and the path's start wasn't searched for in DFT. Beside those counts, a second search from 24 new starts, with another learned potential, offered DFT one further path. The path that is given came from it.", "zero_point_terms": "They are harmonic, from the vibrations of 11 atoms at and around the reacting bonds, with all the others held. DFT's are from central differences of 0.03 Å, which soften the turning of an X–H, so that a free H₂'s or HF's reads up to about 200i cm⁻¹. "}, "known_errors": ["This sort of step hasn't been checked against measurements. Where 17 saddles from the same search were set against experiments, mostly for small molecules on silicon and metals, r²SCAN+rVV10's energy from the gas was off by 0.38 eV on average (70% of their mean size), and too low in 16. These checks, and any counts of repeated searches, are from calculations in our DFT code, another code. The quickest 26 of 28 steps that were searched afresh in both codes had the same sort of outcome, though in one a search found only a part of the path. Their r²SCAN+rVV10 barriers and other energies differed by a mean 0.018 eV (under 2%), and by at most 0.05 eV but for two reaction energies (0.13 and 0.28 eV), whose searches probably found different products. The other 2 weren't compared.", "In a random 44 steps with a whole barrier, a harder search from another seed moved that by a mean 0.04 eV (3%), and lowered no highest saddle by over 0.05 eV, but in two it found only a barrier 0.3 or 0.5 eV (5 or 48%) higher. Of eight with a partial or stray path, it lowered one by 1.05 eV (75% of those barriers' mean). Of 11 with no barrier, it gave a saddle in one. ", "Energies are electronic ones, extrapolated to no smearing, with no zero-point, thermal or entropy terms and no spin–orbit coupling. They hold for this slab and coverage, and the slab's size wasn't varied for this case."], "doubts": ["Binding on this face changes with the number of layers. On the bare slab, split water is bound about 0.1 eV (6%) more weakly than with five or six."], "reacting_bonds": {"mechanism_searched": "The molecule's Cl goes to Sn. Its H is drawn towards O, but may end elsewhere.", "site_and_mechanism": "over two bonded atoms", "bonds_to_form": ["Sn133–Cl157"], "bonds_to_break": ["Cl157–H158"], "pairs_that_the_search_drew_together": ["O128–H158"], "bonds_free_to_break_or_stay": ["Sn133–O128"]}, "outcome": "One saddle was found on the path.", "values": [{"quantity": "barrier", "definition": "The energy of the saddle less that of the path's start.", "eV": {"r²SCAN+rVV10": 1.32, "HSE06-D3(BJ)": 1.39, "rev-vdW-DF2": 1.32, "RPBE": 1.76}, "agreement": "The slab's 3 methods with dispersion span 0.07 eV, or 5% of r²SCAN+rVV10's value.", "zero_point_term_to_add_eV": {"r²SCAN+rVV10": -0.01}}, {"quantity": "saddle's energy from the gas", "definition": "The energy of the saddle less that of the reactants apart. It's negative where the saddle lies below the gas's level.", "eV": {"r²SCAN+rVV10": 0.98, "HSE06-D3(BJ)": 1.06, "rev-vdW-DF2": 1.05, "RPBE": 1.82}, "agreement": "The slab's 3 methods with dispersion agree on the sign, and span 0.08 eV, or 8% of r²SCAN+rVV10's value. RPBE, without dispersion, has the same sign as r²SCAN+rVV10.", "zero_point_term_to_add_eV": {"r²SCAN+rVV10": 0.02}}, {"quantity": "reverse barrier", "definition": "The energy of the saddle less that of the path's end.", "eV": {"r²SCAN+rVV10": 0.04, "HSE06-D3(BJ)": 0.1, "rev-vdW-DF2": 0.02, "RPBE": 0.02}, "agreement": "The slab's 3 methods with dispersion span 0.08 eV.", "zero_point_term_to_add_eV": {"r²SCAN+rVV10": -0.11}}, {"quantity": "largest rise", "definition": "Each method's own largest rise from one state to a later one, between the reactants and the products, among the states that it calculated. In r²SCAN+rVV10 it's from the path's start to the saddle.", "eV": {"r²SCAN+rVV10": 1.32, "HSE06-D3(BJ)": 1.39, "rev-vdW-DF2": 1.32, "RPBE": 1.82}, "agreement": "The slab's 3 methods with dispersion span 0.07 eV, or 5% of r²SCAN+rVV10's value.", "zero_point_term_to_add_eV": {"r²SCAN+rVV10": -0.01}}, {"quantity": "adsorption energy", "definition": "The energy of the path's start less that of the reactants apart. It's negative where the gas binds, before it reacts. Only places near the reacting sites were searched.", "eV": {"r²SCAN+rVV10": -0.34, "HSE06-D3(BJ)": -0.33, "rev-vdW-DF2": -0.27, "RPBE": 0.06}, "agreement": "The slab's 3 methods with dispersion agree on the sign, and span 0.07 eV, or 21% of r²SCAN+rVV10's value. RPBE, without dispersion, has the opposite sign to r²SCAN+rVV10.", "zero_point_term_to_add_eV": {"r²SCAN+rVV10": 0.03}}, {"quantity": "reaction energy", "definition": "The energy of the path's end less that of the reactants apart. It's negative where the step releases energy. The product is the minimum in which this path ends, and may not be the lowest.", "eV": {"r²SCAN+rVV10": 0.94, "HSE06-D3(BJ)": 0.95, "rev-vdW-DF2": 1.03, "RPBE": 1.8}, "agreement": "The slab's 3 methods with dispersion agree on the sign, and span 0.09 eV, or 10% of r²SCAN+rVV10's value. RPBE, without dispersion, has the same sign as r²SCAN+rVV10.", "zero_point_term_to_add_eV": {"r²SCAN+rVV10": 0.13}}], "rate_constants": {"about": "log₁₀ of rates in s⁻¹ over one saddle at one site, by harmonic transition-state theory. Each takes its method's energies, and r²SCAN+rVV10's quantum vibrations of the atoms that the zero-point terms cover, with those under 50 cm⁻¹ raised to that. The spread is that of the methods with dispersion. It isn't the whole error, since tunnelling, other paths, anharmonic motion and the other atoms' entropy are left out. None is given where a barrier is too low for the theory, or from a molecule that the method binds by under 3kT. They haven't been checked against measurements, and aren't rates of growth or etching.", "tables": [{"of": "From the gas over the saddle. It's for a free site and an ideal gas at 1 Torr, and holds while adsorbed molecules mostly desorb again. None is given where they would mostly fill the site.", "rates": [{"celsius": 25, "log10_per_second": {"r²SCAN+rVV10": -14.6, "HSE06-D3(BJ)": -15.8, "rev-vdW-DF2": -15.7, "RPBE": -28.8}, "spread_in_decades": 1.2}, {"celsius": 250, "log10_per_second": {"r²SCAN+rVV10": -7.4, "HSE06-D3(BJ)": -8.1, "rev-vdW-DF2": -8.1, "RPBE": -15.5}, "spread_in_decades": 0.7}, {"celsius": 600, "log10_per_second": {"r²SCAN+rVV10": -3.5, "HSE06-D3(BJ)": -3.9, "rev-vdW-DF2": -3.9, "RPBE": -8.4}, "spread_in_decades": 0.4}]}, {"of": "From the path's start over the saddle. The molecule can desorb instead, so this doesn't rank gases by how readily they react.", "rates": [{"celsius": 25, "log10_per_second": {"r²SCAN+rVV10": -11.2, "HSE06-D3(BJ)": -12.4, "rev-vdW-DF2": -11.3, "RPBE": null}, "spread_in_decades": 1.2}, {"celsius": 250, "log10_per_second": {"r²SCAN+rVV10": -2.0, "HSE06-D3(BJ)": -2.6, "rev-vdW-DF2": -2.0, "RPBE": null}, "spread_in_decades": 0.6}, {"celsius": 600, "log10_per_second": {"r²SCAN+rVV10": 2.9, "HSE06-D3(BJ)": 2.5, "rev-vdW-DF2": 2.9, "RPBE": null}, "spread_in_decades": 0.4}]}]}, "notes": ["A separate search over sites and conformers found no product of this equation alone that lies more than 0.05 eV below this path's."], "states": {"about": "All of these are r²SCAN+rVV10's, unless a key names another method. An atom's number is its place in the cell, and a bonded neighbour is any atom within about 1.3 times the sum of the covalent radii, which at a saddle can be a mere contact. Energies count from the surface before the step, with any arriving gas far away. An imaginary wavenumber is from DFT's curvature along a direction that the optimiser's model gave, so its size is roughly a lower limit. Stiff vibrations are the harmonic ones above 1300 cm⁻¹, of the atoms around the reacting bonds alone. A slab's gap and edges are those of the whole thin slab at its k-points, surface states and underside included, so they aren't the material's own. Where a molecule has no bound empty level, its LUMO is a state of its box. The dipole is the whole cell's, and is positive where its positive end is on top. Bader's charges are from VASP's smooth valence density, in basins that critic2 found, and in tests lay up to 0.23 e from those of our DFT code (about 6% of Si's, and 10% of H's). ", "in_order": [{"state": "the surface before the step", "is": "a minimum", "lengths_Å": {"Sn133–O128": 2.02}, "bonded_neighbours_Å": {"O128": "Sn133 2.02, Sn142 2.09, Sn141 2.09", "Sn133": "O123 2.02, O128 2.02, O117 2.03, O115 2.03, F150 2.08, F145 2.08"}, "bader_charges_e": {"O128": -1.27, "Sn133": 2.63}, "gap_eV": {"r²SCAN+rVV10": 2.16, "HSE06-D3(BJ)": 3.25}, "band_edges_from_the_vacuum_eV": {"r²SCAN+rVV10": {"highest_filled": -9.97, "lowest_empty": -7.81}, "HSE06-D3(BJ)": {"highest_filled": -10.97, "lowest_empty": -7.72}}, "dipole_e_Å": -0.04}, {"state": "the arriving gas", "is": "a molecule of HCl", "lengths_Å": {"Cl157–H158": 1.28}, "stiff_vibrations_per_cm": [2979], "bonded_neighbours_Å": {"Cl157": "H158 1.28", "H158": "Cl157 1.28"}, "bader_charges_e": {"Cl157": -0.3, "H158": 0.3}, "homo_lumo_gap_eV": {"r²SCAN+rVV10": 7.79, "HSE06-D3(BJ)": 8.3}}, {"state": "the path's start", "is": "a minimum", "energy_eV": -0.34, "lengths_Å": {"Sn133–Cl157": 3.91, "Cl157–H158": 1.29, "O128–H158": 3.23, "Sn133–O128": 2.02}, "stiff_vibrations_per_cm": [2881], "bonded_neighbours_Å": {"O128": "Sn133 2.02, Sn141 2.09, Sn142 2.09", "Sn133": "O123 2.02, O128 2.02, O117 2.04, O115 2.04, F150 2.08, F145 2.08", "Cl157": "H158 1.29", "H158": "Cl157 1.29"}, "bader_charges_e": {"O128": -1.27, "Sn133": 2.64, "Cl157": -0.33, "H158": 0.37, "sum over the atoms from the gas": 0.03}, "gap_eV": {"r²SCAN+rVV10": 0.8, "HSE06-D3(BJ)": 1.54}, "dipole_e_Å": -0.07}, {"state": "the saddle", "is": "a saddle", "energy_eV": 0.98, "lengths_Å": {"Sn133–Cl157": 2.59, "Cl157–H158": 1.63, "O128–H158": 1.17, "Sn133–O128": 2.14}, "angles_deg": {"H158–Cl157–Sn133": 62, "O128–Sn133–Cl157": 68}, "imaginary_wavenumber_per_cm": 420, "stiff_vibrations_per_cm": [1452], "bonded_neighbours_Å": {"O128": "H158 1.17, Sn133 2.14, Sn142 2.15, Sn141 2.15", "Sn133": "O123 2.00, O128 2.14, O117 2.15, O115 2.15, F145 2.15, F150 2.15, Cl157 2.59", "Cl157": "H158 1.63, Sn133 2.59", "H158": "O128 1.17, Cl157 1.63"}, "bader_charges_e": {"O128": -1.27, "Sn133": 2.55, "Cl157": -0.44, "H158": 0.57, "sum over the atoms from the gas": 0.13}, "gap_eV": {"r²SCAN+rVV10": 1.27, "HSE06-D3(BJ)": 2.1}, "dipole_e_Å": -0.03}, {"state": "the path's end", "is": "a minimum", "energy_eV": 0.94, "lengths_Å": {"Sn133–Cl157": 2.45, "Cl157–H158": 2.0, "O128–H158": 1.03, "Sn133–O128": 2.18}, "stiff_vibrations_per_cm": [2709], "bonded_neighbours_Å": {"O128": "H158 1.03, Sn142 2.18, Sn141 2.18, Sn133 2.18", "Sn133": "O123 1.99, O128 2.18, O117 2.19, O115 2.19, F145 2.18, F150 2.18, Cl157 2.45", "Cl157": "Sn133 2.45", "H158": "O128 1.03"}, "bader_charges_e": {"O128": -1.32, "Sn133": 2.51, "Cl157": -0.46, "H158": 0.68, "sum over the atoms from the gas": 0.23}, "gap_eV": {"r²SCAN+rVV10": 1.02, "HSE06-D3(BJ)": 1.85}, "dipole_e_Å": -0.07}]}, "structures": {"about": "Positions in Å of the reacting groups and the atoms that hold them, with the vacuum along +z. The minima and saddles are r²SCAN+rVV10's. The slab is periodic in its plane, so two bonded atoms may be printed a cell apart.", "the path's start": "O115 10.49 7.34 16.71; O117 13.09 9.16 16.71; O123 10.64 9.91 18.07; O128 12.95 6.60 18.08; Sn133 11.79 8.26 18.00; Sn141 12.40 4.59 18.16; Sn142 15.03 6.42 18.16; F145 13.11 9.21 19.30; F150 10.44 7.34 19.29; Cl157 12.41 7.36 21.75; H158 13.09 6.36 21.29", "the saddle": "O115 10.63 7.33 16.79; O117 13.06 9.03 16.79; O123 10.63 9.92 18.08; O128 12.99 6.54 18.37; Sn133 11.76 8.29 18.34; Sn141 12.43 4.48 18.13; Sn142 15.12 6.36 18.13; F145 13.19 9.57 19.32; F150 10.08 7.39 19.32; Cl157 12.29 7.54 20.76; H158 12.91 6.65 19.54", "the path's end": "O115 10.64 7.35 16.81; O117 13.04 9.02 16.81; O123 10.62 9.93 18.07; O128 12.99 6.54 18.39; Sn133 11.74 8.33 18.43; Sn141 12.42 4.46 18.11; Sn142 15.14 6.37 18.11; F145 13.24 9.62 19.33; F150 10.01 7.36 19.33; Cl157 12.16 7.73 20.78; H158 13.00 6.53 19.42"}, "run_times": ["search for the step's paths with the learned potential PET-MAD and D3(BJ) (158 atoms): 3,629 s on 16 vCPUs (AMD EPYC).", "starts for a second search with the learned potential PET-MAD and D3(BJ) (158 atoms): 558 s on 8 vCPUs (AMD EPYC).", "searches for saddles and their ends with a learned potential, and not DFT (158 atoms): 61 s on one shared H100.", "single points on a second search's paths with the learned potential PET-MAD and D3(BJ) (158 atoms): 43 s on 4 vCPUs (Intel Xeon).", "r²SCAN+rVV10 relaxation in VASP, with the learned potential PET-MAD choosing the steps, 6 runs (156 to 158 atoms): 568 to 2,652 s each on 32 vCPUs (AMD EPYC, Intel Xeon).", "r²SCAN+rVV10 single point in VASP, after a rough start in RPBE, 9 runs (156 to 158 atoms): 426 to 623 s each on 32 vCPUs (AMD EPYC, Intel Xeon).", "r²SCAN+rVV10 relaxation of a molecule in VASP, with the learned potential PET-MAD choosing the steps (2 atoms): 57 s on 8 vCPUs (AMD EPYC).", "r²SCAN+rVV10 single point of a molecule in VASP, after a rough start in RPBE (2 atoms): 91 s on 8 vCPUs (AMD EPYC).", "r²SCAN+rVV10 search for saddles and their ends in VASP, with the learned potential PET-MAD choosing the steps (158 atoms): 5,923 s on 32 vCPUs (Intel Xeon).", "search for the lowest product with the learned potential PET-MAD and D3(BJ) (158 atoms): 596 s on 16 vCPUs (AMD EPYC).", "rev-vdW-DF2 single point of a molecule in VASP, after a rough start in RPBE (2 atoms): 48 s on 8 vCPUs (AMD EPYC).", "RPBE single point of a molecule in VASP, after a rough start in RPBE (2 atoms): 26 s on 8 vCPUs (AMD EPYC).", "HSE06-D3(BJ) single point of a molecule in VASP, after a rough start in RPBE (2 atoms): 37 s on 8 vCPUs (AMD EPYC).", "rev-vdW-DF2 single point in VASP, after a rough start in RPBE, 4 runs (156 to 158 atoms): 394 to 5,246 s each on 16 vCPUs (AMD EPYC, Intel Xeon).", "RPBE single point in VASP, after a rough start in RPBE, 4 runs (156 to 158 atoms): 464 to 539 s each on 16 vCPUs (Intel Xeon).", "HSE06-D3(BJ) single point in VASP, after a rough start in RPBE, 4 runs (156 to 158 atoms): 2,283 to 2,746 s each on 32 vCPUs (AMD EPYC, Intel Xeon).", "r²SCAN+rVV10 force constants by finite differences in VASP, 4 runs (156 to 158 atoms): 6,873 to 14,187 s each on 32 vCPUs (AMD EPYC).", "r²SCAN+rVV10 force constants by finite differences in VASP (2 atoms): 359 s on 8 vCPUs (AMD EPYC)."]}